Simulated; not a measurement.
{"fragment": "cyclo[CH2CH2CH2CH2CH2CH2CH2CH2]", "formula": "C8H16", "face": "θ-CuAl₂(101)", "about": "Part of a network of reactions for the thermal atomic layer deposition of CuAl2 on itself. The slab was cut from the crystal at rev-vdW-DF2's lattice (a = 6.044, c = 4.870 Å), and is 6.3 Å thick, with its lowest 42% of atoms held and Al and Cu outermost. In rev-vdW-DF2 its surface energy is 20% above that of the lowest face that was tried, (001), at chemical potentials midway between those of the film's equilibria with its two neighbouring solids. In rev-vdW-DF2's tests of this slab with Cl, CO and an adatom, a finer k-mesh than the energies' moved an energy of adsorption by up to 0.03 eV (2.5%), a wider cell (where the site was the same) by 0.01 eV (1.1%), and more held layers by 0.11 eV (10.4%), where the percentages are of those energies' mean size. By rev-vdW-DF2's static energies this ending would take up more Al even at the film's Al-poor limit, so a lone fragment here binds to a face that would probably be partly covered. The film is taken to be this form of the crystal, though it may grow in another, or be amorphous.", "method": "Plane-wave PAW DFT. rev-vdW-DF2 made the structures and vibrations, from starts that learned potentials proposed, and r²SCAN+rVV10, optB88-vdW and RPBE are single points on those structures. optB88-vdW is close kin to rev-vdW-DF2, so their agreement shows little, and RPBE has no dispersion, so it binds large fragments too weakly. A star marks what is adsorbed. Each fragment is alone in its cell on a clean face, where a film that grows is crowded and rough. Energies are electronic, with no zero-point energy unless they say so. The slab is Al48Cu24, with its lowest 30 atoms held, in a cell of 1.41 nm² by 25 Å, with a dipole correction. Its k-mesh is 2×2 shifted for structures and 3×3 shifted for energies, which are extrapolated from a Gaussian smearing of 0.2 eV. Each energy had a search for lower electronic states. rev-vdW-DF2's also tested for a magnet, and the other methods have spin only where it found one. Free molecules and solids were relaxed in rev-vdW-DF2 too, in cells and meshes of their own, and each method has one cutoff for them and the slab. Atoms count as bonded within 1.22 times the sum of their covalent radii plus 0.1 Å, and hollows of different stacking aren't told apart. Wavenumbers are with the slab held still, so by the reduced mass the stretch of a bond to one of its atoms is too low, by up to about half where that atom is much the lighter.", "search": "The learned potential PET-MAD relaxed 112 starts, which were made by docking it at random sites. It then tried 96 changes to the lowest. Another learned potential relaxed 144 more starts. DFT relaxed 5 of the proposed structures.", "known_errors": ["Against 9 binding energies of H, O and small molecules on Ru, Rh and Ir, derived from measurements, the mean absolute error was 0.33 eV (29% of the mean size) in rev-vdW-DF2, 0.49 (43%) in r²SCAN+rVV10, 0.33 (29%) in optB88-vdW and 0.29 (25%) in RPBE. In rev-vdW-DF2, all of them were too strong. RPBE's error is mostly that of NH₃ and two alkanes, which it binds too weakly or not at all. In rev-vdW-DF2, 7 differences between them of over 0.2 eV (0.61 on average) were 25% off, and 100% had the right sign. So rev-vdW-DF2 missed our pass mark (0.2 eV and 25%, with differences under 50% off and 85% right in sign). Trends between faces are barely tested. No measured case had a halogen, a precursor or a large ligand, or was on Mo or a compound.", "A random 75 early fragments were searched again, about three times as hard and from another seed. In rev-vdW-DF2 that found a state over 0.1 eV lower (3% of a mean formation energy) in 6 of them, by at most 0.8 eV. The larger ones among them had had about 50 to 65 starts on PET-MAD, where later ones have 112."], "adsorption_energy_eV": {"reaction": "cyclo[CH2CH2CH2CH2CH2CH2CH2CH2](g) → cyclo[CH2CH2CH2CH2CH2CH2CH2CH2]*", "rev-vdW-DF2": -0.51, "r²SCAN+rVV10": -0.5, "optB88-vdW": -0.63, "RPBE": 0.26, "range": "0.89 eV, 187% of their mean size (0.13 eV without RPBE)", "signs": "differ, but only by RPBE's"}, "formation_energy_eV": {"reaction": "8 CH4(g) → cyclo[CH2CH2CH2CH2CH2CH2CH2CH2]* + 8 H2(g)", "rev-vdW-DF2": 4.96, "r²SCAN+rVV10": 5.68, "optB88-vdW": 4.83, "RPBE": 7.06, "range": "2.23 eV, 40% of their mean size (0.85 eV without RPBE)", "signs": "agree"}, "desorption": {"about": "Whole, by detailed balance with an ideal gas, assuming that every collision sticks with no barrier, on 15 sites a nm². It may react sooner. The adsorbate's atoms vibrate harmonically on a rigid slab, with imaginary modes and those under 50 cm⁻¹ raised to that, which understates the entropy of what is loosely bound.", "°C": [200, 300, 400], "rev-vdW-DF2_zero_point_change_on_adsorbing_eV": -0.01, "free_energy_of_adsorption_at_10_Pa_eV": {"rev-vdW-DF2": [0.71, 0.95, 1.19], "r²SCAN+rVV10": [0.71, 0.95, 1.19], "optB88-vdW": [0.58, 0.83, 1.07]}, "log10_rate_constant_per_s": {"rev-vdW-DF2": [11.4, 12.2, 12.7], "r²SCAN+rVV10": [11.4, 12.2, 12.7], "optB88-vdW": [10.1, 11.1, 11.8], "range": [1.3, 1.1, 0.9]}, "unbound_at_this_structure_or_too_weakly_bound_for_a_rate_in": ["RPBE"]}, "in_rev-vdW-DF2": {"bonded": "no bond to the slab", "bonds_to_the_slab_Å": "none, and the nearest contact is 2.96 Å", "own_bonds_Å": {"C1–C4": 1.54, "C4–C7": 1.54, "C7–C10": 1.53, "C10–C13": 1.53, "C13–C16": 1.54, "C16–C19": 1.54, "C1–C22": 1.53, "C19–C22": 1.53}, "bader_charge_e": -0.11, "bader_charges_e": {"C1": 0.05, "C4": 0.05, "C7": 0.04, "C10": 0.05, "C13": 0.04, "C16": 0.04, "C19": 0.04, "C22": 0.04}, "work_function_eV": {"clean": 4.6, "with_it": 4.44}, "largest_move_of_a_slab_atom_Å": 0.03, "wavenumbers_cm-1": "12 29 37 46 53 58 139 209 210 238 288 324 358 434 466 508 687 745 753 784 796 836 856 934 943 953 969 1031 1069 1076 1089 1101 1118 1150 1199 1216 1237 1239 1272 1276 1308 1322 1327 1331 1332 1348 1349 1355 1410 1422 1423 1428 1432 1438 1442 1463 2872 2879 2883 2887 2888 2891 2909 2923 2924 2928 2932 2937 2944 2952 2962 2975", "structure_Å": "C1 0.00 0.00 3.89; H2 -0.95 0.03 3.32; H3 -0.10 0.78 4.67; C4 0.10 -1.37 4.58; H5 -0.88 -1.58 5.04; H6 0.81 -1.33 5.42; C7 0.47 -2.55 3.65; H8 -0.14 -3.42 3.92; H9 0.20 -2.31 2.61; C10 1.94 -3.00 3.70; H11 2.18 -3.30 4.74; H12 2.03 -3.92 3.10; C13 3.02 -2.02 3.23; H14 2.84 -1.75 2.17; H15 3.98 -2.58 3.21; C16 3.20 -0.74 4.07; H17 2.86 -0.94 5.10; H18 4.28 -0.53 4.17; C19 2.53 0.52 3.51; H20 3.18 0.92 2.70; H21 2.53 1.30 4.30; C22 1.13 0.37 2.93; H23 0.86 1.33 2.45; H24 1.16 -0.36 2.10"}, "run_times": ["a search for a fragment's poses with the learned potential PET-MAD (96 atoms): 738 s on 16 vCPUs (AMD EPYC).", "relaxations with a learned potential, and not DFT (96 atoms): 23 s on one shared H100.", "rev-vdW-DF2 relaxation of a slab, 6 runs (72 to 96 atoms): 53 to 215 s each on 16 vCPUs (AMD EPYC, Intel Xeon).", "rev-vdW-DF2 single point on a slab, with a search for lower electronic states, 3 runs (72 to 96 atoms): 18 to 358 s each on 16 vCPUs (AMD EPYC, Intel Xeon).", "r²SCAN+rVV10 single point on a slab, with a search for lower electronic states, 2 runs (72 to 96 atoms): 322 to 346 s each on 16 vCPUs (Intel Xeon).", "optB88-vdW single point on a slab, with a search for lower electronic states, 2 runs (72 to 96 atoms): 32 to 72 s each on 16 vCPUs (AMD EPYC, Intel Xeon).", "RPBE single point on a slab, with a search for lower electronic states, 2 runs (72 to 96 atoms): 27 to 33 s each on 16 vCPUs (AMD EPYC).", "rev-vdW-DF2 force constants of an adsorbate by finite differences in the DFT code, 4 runs (96 atoms): 643 to 755 s each on 16 vCPUs (AMD EPYC, Intel Xeon)."]}